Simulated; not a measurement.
{"formula": "Ag5Ga", "space_group": "C2/m", "property": "orbital make-up of the electronic states", "method": {"name": "r²SCAN, with Löwdin's projections of the states", "program": "our DFT code", "known_error": "In our tests on 61 crystals, our DFT code and VASP agreed within 0.05 eV on a centre and 1 point on a share nine times in ten, but another choice of orbitals often changes a share by 10 to 60% of itself, and typically moves a centre by 0.1 eV, or by 0.3 for an early metal's d and 0.7 for a metal's p."}, "notes": ["Our DFT code projects the states on free atoms' orbitals, made orthogonal by Löwdin's method, and our own script averages over energy, so counts and shares are approximate.", "A shell's centre is the mean energy of the middle 80% of its filled states, over all its element's atoms, and its marks are the means around their 10% and 90% points. Its count includes its share of the bonds, so a formally empty shell has one too.", "Energies are from the Fermi level, and states are counted down to −12 eV, or −17 for Ga 4s and Ga 4p. A shell may have gaps between its marks, so its centre is a mean and needn't be a level. Weight in a distant band can pull a mark far out, and the centre too.", "Densities of states are of both spins, and are converged to about 5%, except beside narrow peaks and in dips. Those at the Fermi level are averaged over about 0.1 eV, so beside a steep edge they take in its tail."], "caution": "Some of these results are doubtful; see the notes after them.", "structure": {"cell": {"a": 5.015, "b": 8.666, "c": 5.005, "beta": 109.77}, "sites": [["Ag", "2a", 0, 0, 0], ["Ag", "4g", 0, 0.3361, 0], ["Ag", "4h", 0, 0.167, 0.5], ["Ga", "2d", 0, 0.5, 0.5]], "relaxed_in": "r²SCAN", "starting_structure": "a calculated one from the Alexandria database"}, "values": {"filled_shells": {"Ag 4d": {"electrons_per_atom": 9.8, "centre_eV": -4.97, "lower_mark_eV": -6.3, "upper_mark_eV": -3.6}, "Ga 4s": {"electrons_per_atom": 1.5, "centre_eV": -6.35, "lower_mark_eV": -8.6, "upper_mark_eV": -1.3}, "Ga 4p": {"electrons_per_atom": 2.7, "centre_eV": -3.25, "lower_mark_eV": -6.4, "upper_mark_eV": -0.5}}, "states_at_the_fermi_level_per_eV_per_atom": 0.28, "mean_states_per_eV_per_atom_in_ranges_from_the_fermi_level": {"−1.5 to 0 eV": 0.27, "−0.3 to 0 eV": 0.27, "0 to 0.3 eV": 0.27, "0 to 1.5 eV": 0.26}, "shares_at_the_fermi_level_percent": {"Ga 4p": 32, "Ag 4d": 14, "Ga 4s": 8, "the rest": 46}, "states_at_the_fermi_level_per_eV_per_atom_of_its_element": {"Ag 4d": 0.048, "Ga 4s": 0.14, "Ga 4p": 0.54}}, "ground_state": {"method": "r²SCAN", "program": "our DFT code", "energy_above_hull_meV_per_atom": 15, "magnetic_order": "none"}, "notes_on_the_results": {"notes": ["Within 1.5 eV of the Fermi level the density of states, per eV and atom and averaged over about 0.1 eV, is highest (0.29) at −0.70 eV. Within 1.5 eV of the Fermi level it is lowest (0.23) at +0.50 eV.", "The rest of the states lies in shells that aren't named, such as most elements' outer s, or in no orbital, as between the atoms. At the Fermi level it is so large that the named shells are a poor description. Most metals' empty p shells aren't projected on, so their neighbours' counts and shares take in part of that weight."]}, "run_times": {"this_property": ["Our DFT code, r²SCAN single point with density of states (6 atoms, 648 k-points, 3,584-point k-mesh for the density of states): 31 s on 16 vCPUs (AMD EPYC)."]}}